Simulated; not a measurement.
{"formula": "CaHg2Cl6", "space_group": "P-1", "property": "effective masses", "method": {"name": "r²SCAN+rVV10 without spin–orbit coupling or phonons, as the bare bands' conductivity masses, averaged over each edge's carriers at 300 K", "program": "The DFT code and BoltzTraP2 26.3.1", "known_error": "In our tests against HSE06 with spin–orbit coupling, r²SCAN's mean masses were 8% off for the electrons of 12 semiconductors and 13% off for the holes of nine, which were mostly too light."}, "notes": ["A carrier's mass is the harmonic mean over directions.", "The distance to the next band is the least at one k-point, among the states within 0.1 eV of the edge.", "Spin–orbit coupling on its heavy atoms can change the masses markedly.", "The remaining notes are on the crystal's structure and ground state.", "The gap of a halide in r²SCAN+rVV10 is typically 25 to 35% too narrow, by our tests."], "structure": {"cell": {"a": 4.004, "b": 6.54, "c": 9.616, "alpha": 77.77, "beta": 86.99, "gamma": 86.01}, "sites": [["Ca", "1a", 0, 0, 0], ["Hg", "2i", 0.3482, 0.4091, 0.3308], ["Cl", "2i", 0.0471, 0.4042, 0.8359], ["Cl", "2i", 0.2533, 0.754, 0.4997], ["Cl", "2i", 0.4668, 0.1016, 0.1608]], "relaxed_in": "r²SCAN+rVV10", "starting_structure": "a calculated one from the Alexandria database"}, "values": {"electron_mass_mₑ": 0.61, "electron_masses_by_direction_mₑ": {"at 29° from [1−10]": 0.45, "at 18° from c": 0.7, "at 24° from [110]": 0.78}, "electron_mass_within_layers_mₑ": 0.59, "electron_density_of_states_mass_mₑ": 0.6, "effective_density_of_conduction_states_at_300_K_per_cm3": 1.2e+19, "conduction_bottom_at": "Γ", "distance_to_the_next_conduction_band_eV": 0.5, "hole_mass_mₑ": 1.7, "hole_masses_by_direction_mₑ": {"at 9° from [1−10]": 0.77, "at 20° from [111]": 2.9, "at 6° from [11−1]": 6.3}, "hole_mass_within_layers_mₑ": 1.3, "hole_density_of_states_mass_mₑ": 2.3, "effective_density_of_valence_states_at_300_K_per_cm3": 8.8e+19, "valence_top_at": "Γ", "distance_to_the_next_valence_band_eV": 0.0}, "ground_state": {"method": "r²SCAN+rVV10", "program": "dft", "energy_above_hull_meV_per_atom": 30, "magnetic_order": "none"}, "run_times": {"this_property": ["r²SCAN+rVV10 single point with band energies, 5 runs (9 atoms, 36 k-points): from 9 s (bands at 122 k-points) to 20 s (bands at 320 k-points) on 16 vCPUs, summing to 63 s.", "BoltzTraP2, band interpolation and Boltzmann transport (9 atoms, 6 bands, 659 irreducible k-points): 12 s on 4 vCPUs (AMD EPYC).", "Together these used 18 vCPU-minutes."]}}